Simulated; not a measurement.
{"formula": "YMg3Au2", "space_group": "Pmc2_1", "property": "electric field gradients and quadrupole couplings", "method": {"name": "r²SCAN", "program": "dft", "known_error": "These runs use's own PAW data, which differ from the ground state's."}, "notes": ["The gradients are for atoms at rest. Vzz is the tensor's principal value of largest size. A coupling is the size of eQVzz/h, for the isotope's tabulated quadrupole moment Q (Stone, IAEA, INDC(NDS)-0833, 2021). A site's number counts its element's sites in the structure's order.", "Spin–orbit coupling is left out, which can move the gradients at and beside Au. In our tests it moved some heavy elements' by next to nothing, and Bi's in Bi₂Se₃ by over half."], "caution": "Some of these results are doubtful; see the notes after them.", "structure": {"cell": {"a": 4.245, "b": 8.43, "c": 7.138}, "sites": [["Y", "2a", 0, 0.0831, 0], ["Mg", "2a", 0, 0.3189, 0.3886], ["Mg", "2b", 0.5, 0.1998, 0.669], ["Mg", "2b", 0.5, 0.4198, 0.0605], ["Au", "2a", 0, 0.3799, 0.7695], ["Au", "2b", 0.5, 0.1217, 0.2884]], "relaxed_in": "r²SCAN", "starting_structure": "a calculated one from the Alexandria database"}, "values": {"sites": {"Y": {"Vzz_1e21_V_per_m2": 3.64, "asymmetry": 0.09}, "Mg1": {"Vzz_1e21_V_per_m2": -1.14, "asymmetry": 0.37, "isotope": "25Mg", "quadrupole_coupling_size_MHz": 5.49, "highest_NQR_line_MHz": 1.61}, "Mg2": {"Vzz_1e21_V_per_m2": 0.75, "asymmetry": 0.31, "isotope": "25Mg", "quadrupole_coupling_size_MHz": 3.6, "highest_NQR_line_MHz": 1.06}, "Mg3": {"Vzz_1e21_V_per_m2": 0.3, "asymmetry": 0.14, "isotope": "25Mg", "quadrupole_coupling_size_MHz": 1.43, "highest_NQR_line_MHz": 0.428}, "Au1": {"Vzz_1e21_V_per_m2": 8.03, "asymmetry": 0.8, "Vzz_axis": "at 77° to its shortest bond (to Mg)", "isotope": "197Au", "quadrupole_coupling_size_MHz": 106, "highest_NQR_line_MHz": 58.5}, "Au2": {"Vzz_1e21_V_per_m2": -6.85, "asymmetry": 0.87, "Vzz_axis": "at 56° to its shortest bond (to Mg)", "isotope": "197Au", "quadrupole_coupling_size_MHz": 90.6, "highest_NQR_line_MHz": 50.7}}}, "ground_state": {"method": "r²SCAN", "program": "dft", "energy_above_hull_meV_per_atom": 3, "magnetic_order": "none"}, "notes_on_the_results": {"notes": ["At Au1, a coarser mesh of k-points changes the gradient by 6%.", "At Au2, a coarser mesh of k-points changes the gradient by 5%.", "By Löwdin's projections in the DFT code, Au1's d orbitals hold 9.79 electrons, and dxy + dx²−y² − (dxz + dyz)/2 − dz² is +0.02, with z along the axis of Vzz; Au2's d orbitals hold 9.70 electrons, and dxy + dx²−y² − (dxz + dyz)/2 − dz² is −0.03, with z along the axis of Vzz. These counts move charge from anions to cations, so they compare only between sites with like neighbours, and to about 0.03 electron. A positive imbalance makes Vzz more positive, but uneven p orbitals, which aren't counted, often outweigh it.", "The gradient at Au1 and Au2 is less sure than the known error says. Those of linear gold(I) were 11 to 38% too small, and those of square-planar gold(III) up to 1.9 mm/s off, most of all where the measured one is near zero.", "At Y, Mg1, Mg2 and Mg3, a coarser mesh of k-points may change the gradient by up to a quarter, or by 0.04 × 10²¹ V/m² where it is small.", "Where the asymmetry is near 1, Vzz's sign and axis say little."]}, "run_times": {"this_property": ["r²SCAN single point with electric field gradients (12 atoms, 756 k-points): 3.4 min on 4 vCPUs (Intel Xeon).", "r²SCAN single point with electric field gradients on a coarser k-mesh as a check (12 atoms, 360 k-points): 33 s on 4 vCPUs (Intel Xeon).", "r²SCAN single point (12 atoms, 360 k-points): 21 s on 16 vCPUs (AMD EPYC).", "Together these used 21 vCPU-minutes."]}}